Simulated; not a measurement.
{"formula": "C16H4F8S4", "space_group": "P2_1/c", "property": "orbital make-up of the electronic states", "method": {"name": "r²SCAN+rVV10, with Löwdin's projections of the states", "program": "our DFT code", "known_error": "In our tests on 61 crystals, our DFT code and VASP agreed within 0.05 eV on a centre and 1 point on a share nine times in ten, but another choice of orbitals often changes a share by 10 to 60% of itself, and typically moves a centre by 0.1 eV, or by 0.3 for an early metal's d and 0.7 for a metal's p."}, "notes": ["Our DFT code projects the states on free atoms' orbitals, made orthogonal by Löwdin's method, and our own script averages over energy, so counts and shares are approximate.", "A shell's centre is the mean energy of the middle 80% of its filled states, over all its element's atoms, and its marks are the means around their 10% and 90% points. Its count includes its share of the bonds, so a formally empty shell has one too.", "Energies are from the valence-band top, and states are counted down to −12 eV. A shell may have gaps between its marks, so its centre is a mean and needn't be a level. Weight in a distant band can pull a mark far out, and the centre too.", "The shares of the highest filled and the lowest empty state are means over any states that are degenerate with them. Those within 0.3 eV can differ, since a flatter band nearby can outweigh that state.", "The rest of the states lies in shells that aren't named, such as most elements' outer s, or in no orbital, as between the atoms."], "caution": "Some of these results are doubtful; see the notes after them.", "structure": {"cell": {"a": 8.374, "b": 6.247, "c": 15.12, "beta": 99.04}, "sites": [["C", "4e", 0.0217, 0.2338, 0.0775], ["C", "4e", 0.0384, 0.1035, 0.0034], ["C", "4e", 0.0663, 0.6674, 0.3585], ["C", "4e", 0.1253, 0.167, 0.9351], ["C", "4e", 0.1386, 0.0352, 0.8643], ["C", "4e", 0.3437, 0.7079, 0.6621], ["C", "4e", 0.373, 0.5074, 0.6913], ["C", "4e", 0.4694, 0.5225, 0.5378], ["H", "4e", 0.2908, 0.6687, 0.1983], ["H", "4e", 0.3472, 0.0538, 0.2546], ["S", "4e", 0.3955, 0.723, 0.0592], ["S", "4e", 0.4581, 0.1681, 0.1223], ["F", "4e", 0.0842, 0.7064, 0.7897], ["F", "4e", 0.0906, 0.0731, 0.5871], ["F", "4e", 0.1987, 0.1435, 0.4377], ["F", "4e", 0.2202, 0.0989, 0.8]], "relaxed_in": "r²SCAN+rVV10", "starting_structure": "a measured one from the Crystallography Open Database"}, "values": {"filled_shells": {"C 2p": {"electrons_per_atom": 2.3, "centre_eV": -6.98, "lower_mark_eV": -10.9, "upper_mark_eV": -2.6}, "H 1s": {"electrons_per_atom": 0.6, "centre_eV": -8.26, "lower_mark_eV": -11.1, "upper_mark_eV": -5.5}, "S 3p": {"electrons_per_atom": 3.8, "centre_eV": -5.0, "lower_mark_eV": -8.9, "upper_mark_eV": -1.8}, "F 2p": {"electrons_per_atom": 4.9, "centre_eV": -8.29, "lower_mark_eV": -11.1, "upper_mark_eV": -5.5}}, "shares_within_0.3_eV_of_the_valence_band_top_percent": {"S 3p": 60, "C 2p": 37, "the rest": 3}, "shares_within_0.3_eV_of_the_conduction_band_bottom_percent": {"C 2p": 85, "F 2p": 10, "S 3p": 2, "the rest": 3}, "shares_of_the_highest_filled_state_percent": {"S 3p": 60, "C 2p": 36, "the rest": 3}, "shares_of_the_lowest_empty_state_percent": {"C 2p": 84, "F 2p": 10, "S 3p": 2, "the rest": 4}}, "ground_state": {"method": "r²SCAN+rVV10", "program": "our DFT code", "energy_above_hull_meV_per_atom": 363, "magnetic_order": "none"}, "notes_on_the_results": {"notes": ["What a shell has below the lowest energy that is counted, as in the 2s bands of N, O and F, is left out, so its count can be short. That limit may run through a band here, so the marks and centres of C 2p, H 1s and F 2p may depend on it.", "The remaining notes are on the crystal's structure and ground state.", "Its volume ends 5% smaller than in the measured structure from which it began. The calculation leaves out thermal and zero-point expansion.", "In our tests on crystals of molecules, so narrow a gap in r²SCAN+rVV10 was typically 25 to 40% narrower than HSE06's, which may itself be too narrow."]}, "run_times": {"this_property": ["Our DFT code, r²SCAN+rVV10 single point with density of states (64 atoms, 36 k-points, 252-point k-mesh for the density of states): 3.5 min on 16 vCPUs (Intel Xeon)."]}}